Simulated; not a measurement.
{"formula": "Zr3Fe8Al", "space_group": "P3m1", "property": "electric field gradients and quadrupole couplings", "method": {"name": "r²SCAN", "program": "dft", "known_error": "In our tests on 74 crystals, none a known magnet or with a U, 83 quadrupole couplings lay typically 10% from the measured ones, but small ones can be far off, and in four salts with nearly degenerate d orbitals Fe's Mössbauer splittings were mostly 1.6 to 3 times too large."}, "notes": ["The gradients are for atoms at rest. Vzz is the tensor's principal value of largest size. A coupling is the size of eQVzz/h, for the isotope's tabulated quadrupole moment Q (Stone, IAEA, INDC(NDS)-0833, 2021). A site's number counts its element's sites in the structure's order.", "The gradients are those of the magnetic state, whose order, uneven filling of the orbitals or slight distortion can give a site a gradient or an asymmetry that the structure's symmetry forbids. Where it makes a site's atoms differ, the largest is given. An NQR line leaves out the hyperfine field of that order, which would split it.", "The remaining notes are on the crystal's structure and ground state.", "r²SCAN puts the magnetic metals Cr, Fe and Co too low in energy beside many of their compounds, so one that has been made can seem unstable, most of all where that element is among its competing phases.", "r²SCAN can give a metal moments that are too large, or that the real one lacks, and can choose the wrong order."], "caution": "The crystal's structure or ground state is in some doubt; see the notes after the results.", "values": {"sites": {"Zr1": {"Vzz_1e21_V_per_m2": -0.58, "asymmetry": 0.0, "isotope": "91Zr", "quadrupole_coupling_size_MHz": 2.46, "highest_NQR_line_MHz": 0.737}, "Zr2": {"Vzz_1e21_V_per_m2": -0.25, "asymmetry": 0.0, "isotope": "91Zr", "quadrupole_coupling_size_MHz": 1.04, "highest_NQR_line_MHz": 0.313}, "Zr3": {"Vzz_1e21_V_per_m2": 1.2, "asymmetry": 0.0, "isotope": "91Zr", "quadrupole_coupling_size_MHz": 5.1, "highest_NQR_line_MHz": 1.53}, "Fe1": {"Vzz_1e21_V_per_m2": -6.2, "asymmetry": 0.0}, "Fe2": {"Vzz_1e21_V_per_m2": -7.48, "asymmetry": 0.0}, "Fe3": {"Vzz_1e21_V_per_m2": -5.75, "asymmetry": 0.13}, "Fe4": {"Vzz_1e21_V_per_m2": -5.83, "asymmetry": 0.5}, "Al": {"Vzz_1e21_V_per_m2": -0.17, "asymmetry": 0.0, "Vzz_axis": "along c (towards a neighbouring Zr)", "isotope": "27Al", "quadrupole_coupling_size_MHz": 0.611, "highest_NQR_line_MHz": 0.183}}}, "structure": {"cell": {"a": 4.961, "c": 8.084}, "sites": [["Zr", "1a", 0, 0, 0], ["Zr", "1a", 0, 0, 0.3841], ["Zr", "1b", "1/3", "2/3", 0.5193], ["Fe", "1c", "2/3", "1/3", 0.4444], ["Fe", "1c", "2/3", "1/3", 0.9435], ["Fe", "3d", 0.4982, 0.5018, 0.193], ["Fe", "3d", 0.8331, 0.1669, 0.698], ["Al", "1b", "1/3", "2/3", 0.8887]], "relaxed_in": "r²SCAN", "starting_structure": "a guess, made by putting other elements into another crystal's structure, and relaxing or resizing it with learned potentials"}, "ground_state": {"method": "r²SCAN", "program": "dft", "energy_above_hull_meV_per_atom": 30, "magnetic_order": "ferrimagnetic"}, "notes_on_the_results": {"notes": ["By Löwdin's projections, Al's p orbital along the axis of Vzz holds 0.91 electrons, and the two across it 0.90 each on average. These counts move charge from anions to cations, so they compare only between sites with like neighbours, and to about 0.03 electron. In our tests an imbalance of under 0.2 electron followed the gradient poorly.", "At Zr1, Zr2, Zr3, Fe1, Fe2, Fe3 and Fe4, a coarser mesh of k-points may change the gradient by up to a quarter, or by 0.04 × 10²¹ V/m² where it is small.", "The remaining notes are on the crystal's structure and ground state.", "Another structure of this formula, one from the Materials Project in space group R3m, lies 17 meV per atom below the crystal."]}, "run_times": {"this_property": ["r²SCAN single point with electric field gradients, 2 runs (12 atoms, spin-polarised): 75 s (1,352 k-points) and 99 s (600 k-points) on 16 vCPUs.", "r²SCAN single point (12 atoms, 600 k-points, spin-polarised): 45 s on 16 vCPUs (AMD EPYC).", "Together these used 58 vCPU-minutes."]}}